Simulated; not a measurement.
{"formula": "BaSrInNbO6", "space_group": "F-43m", "property": "infrared spectrum", "method": {"name": "r²SCAN, from the harmonic vibrations at Γ and the Born charges", "program": "dft", "known_error": "In our tests of r²SCAN on 200 measured infrared and Raman lines of 41 crystals, half of the frequencies were within 1.6% and nine in ten within 7%, soft ones worst, but no intensity was compared with a measurement."}, "notes": ["By symmetry, the optical modes are A1 + E, seen in Raman spectra alone; 6T2, seen in both Raman and infrared spectra; and 2T1, seen in neither.", "Only a few kinds of bond are examined in naming a mode's motion, so it may also stretch others.", "The lines are at their harmonic, transverse frequencies, and a negative one is imaginary. Stability away from Γ wasn't calculated. Intensities are areas, averaged over directions and for a mole of the formula as it's written. A relative one has the largest as 100, and is null where symmetry forbids the line. Only the main shares of the kinetic energy are given.", "The remaining notes are on the crystal's structure and ground state.", "In a wide-gap oxide of Ti, V, Nb, Ta, Mo or W, the gap in r²SCAN is typically 0 to 15% below the measured edge of absorption, by our tests."], "caution": "Some of these results are doubtful; see the notes after them.", "values": {"infrared_active_lines": 6, "strongest_line_cm-1": null, "as_calculated_for_the_unstable_structure": {"strongest_line_cm-1": 594, "its_intensity_km_per_mol": 4790, "total_intensity_km_per_mol": 11508, "highest_polar_longitudinal_frequency_cm-1": 747, "lines": [{"frequency_cm-1": -123, "symmetry": "T1", "relative_intensity": null, "raman_active": false, "kinetic_energy": "O 100%"}, {"frequency_cm-1": 58, "symmetry": "T2", "relative_intensity": 27, "raman_active": true, "kinetic_energy": "Sr 75%, O 20%"}, {"frequency_cm-1": 121, "symmetry": "T2", "relative_intensity": 10, "raman_active": true, "kinetic_energy": "Ba 73%"}, {"frequency_cm-1": 209, "symmetry": "T1", "relative_intensity": null, "raman_active": false, "kinetic_energy": "O 100%"}, {"frequency_cm-1": 217, "symmetry": "T2", "relative_intensity": 70, "raman_active": true, "kinetic_energy": "In 53%, O 43%"}, {"frequency_cm-1": 305, "symmetry": "T2", "relative_intensity": 33, "raman_active": true, "kinetic_energy": "Nb 71%, In 15%"}, {"frequency_cm-1": 385, "symmetry": "T2", "relative_intensity": 2, "raman_active": true, "kinetic_energy": "O 99%"}, {"frequency_cm-1": 553, "symmetry": "E", "relative_intensity": null, "raman_active": true, "kinetic_energy": "O 100%", "motion": "stretches Nb–O"}, {"frequency_cm-1": 594, "symmetry": "T2", "relative_intensity": 100, "raman_active": true, "kinetic_energy": "O 96%", "motion": "stretches Nb–O"}, {"frequency_cm-1": 826, "symmetry": "A1", "relative_intensity": null, "raman_active": true, "kinetic_energy": "O 100%", "motion": "stretches Nb–O"}]}}, "structure": {"cell": {"a": 8.243}, "sites": [["Ba", "4a", 0, 0, 0], ["Sr", "4b", 0.5, 0.5, 0.5], ["In", "4c", 0.25, 0.25, 0.25], ["Nb", "4d", 0.75, 0.75, 0.75], ["O", "24g", 0.5096, 0.25, 0.25]], "relaxed_in": "r²SCAN", "starting_structure": "a calculated one from the Materials Project"}, "ground_state": {"method": "r²SCAN", "program": "dft", "energy_above_hull_meV_per_atom": 23, "magnetic_order": "none"}, "notes_on_the_results": {"notes": ["No line or strength counts as a value, since the structure is unstable.", "The Born charges, as means over directions and each element's atoms, are 2.74 for Ba, 2.58 for Sr, 4.15 for In, 6.66 for Nb and −2.69 for O. A line's dipole needn't follow from the mean Born charges, since their principal values run from −4.26 to −1.80 for O. A flat surface's strongest phonon polariton, at which the permittivity is −1, lies at 715 cm⁻¹.", "An imaginary frequency means that in r²SCAN the crystal would distort along that vibration. Moving the atoms along the vibration at 123i cm⁻¹ would lower the space group to I-4, R3 or Cm, or further, depending on how its components are combined."]}, "run_times": {"this_property": ["r²SCAN DFPT Γ-point phonons, permittivity and Born charges with their ground state (10 atoms, 4×4×4 k-mesh, further k-points of its own for the field's response): 29 s on 4 vCPUs (AMD EPYC)."]}}